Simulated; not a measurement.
{"formula": "RbK(NO3)2", "space_group": "C2/c", "property": "lattice thermal conductivity", "of": {"temperature_K": 600}, "method": {"name": "the phonons' Boltzmann equation with three-phonon, four-phonon and isotope scattering, and wave-like tunnelling between branches, on forces from r²SCAN", "program": "The DFT code, phono3py 4.13 and FourPhonon 1.3, with our own scripts for the force constants", "known_error": "In our tests near 300 K, some in PBEsol, crystals that were too anharmonic for this method or had imaginary modes came out at 0.3 to 4 times the measured value."}, "notes": ["Rb and K are ordered here on sites with like surroundings, over which a real sample may mix them at random. The conductivity is the ordered model's. Scattering by disorder is left out, so the disordered alloy's may be several times lower, above all where it mixes unlike masses.", "An element's sites are numbered in the order in which the structure lists them.", "Wavevectors q are in the reciprocal axes of the conventional cell.", "The remaining notes are on the crystal's structure and ground state.", "The gap in r²SCAN is typically 20 to 30% too narrow, by our tests."], "caution": "Some of these results are doubtful; see the notes after them.", "structure": {"cell": {"a": 9.031, "b": 10.976, "c": 7.353, "beta": 110}, "sites": [["Rb", "4e", 0, 0.141, 0.25], ["K", "4e", 0, 0.6033, 0.25], ["N", "8f", 0.2432, 0.3778, 0.2816], ["O", "8f", 0.1162, 0.3787, 0.1414], ["O", "8f", 0.182, 0.2196, 0.6671], ["O", "8f", 0.2062, 0.0255, 0.6271]], "relaxed_in": "r²SCAN", "starting_structure": "a calculated one from the Alexandria database"}, "values": {"conductivity_W_per_m_K": null}, "ground_state": {"method": "r²SCAN", "program": "dft", "energy_above_hull_meV_per_atom": 8, "magnetic_order": "none"}, "notes_on_the_results": {"notes": ["The conductivity isn't settled, since at 600 K the calculated widths of its phonons are on average 78.7% of their frequencies, counting none as over 100%, and we trust this perturbation theory only up to 8%. Without four-phonon scattering, whose calculated rates are unsure once they are so high, the mean width would be 10.3%. The fitted force constants give no imaginary phonon.", "The solution itself came to 1.96 W/(m K), as a mean over directions. That and the figures below may be far off, and count as no values. In our tests, crystals that were too anharmonic mostly came out at 0.4 to 0.9 times their measured conductivities, but CuI at 4 times. The force constants were fitted to the forces in 70 randomly displaced supercells, with Born charges found by perturbation theory with r²SCAN.", "By direction, the solution came to 1.24 W/(m K) along a, 2.83 along b and 0.90 along c, and its principal values are 0.18, 2.83 and 2.87. The lowest lies 31° from c.", "The heat capacity is 2.04 MJ/(m³ K). In displacements as large as classical thermal motion's, the cubic forces are 21% of the harmonic ones. The strongest bonds set that figure, which says little of a loosely held atom. Over all the modes, most of which carry little heat, the phonons' widths are on average 78.7% of their frequencies, and would be 10.3% without four-phonon scattering. Four-phonon collisions make 88% of the scattering of those that carry the heat.", "Half of the heat is carried by phonons below 27 cm⁻¹, and nine tenths below 79, in a spectrum that reaches 1457 and whose widest gap runs from 192 to 717. Half is carried by free paths of over 0.44 nm, in modes that hold 0.39% of the heat capacity. Half is carried by phonons that are faster than 1.9 km/s, and half by those that live longer than 0.23 ps. These medians follow whichever modes still carry the heat, so more scattering can raise them. Those figures are of the mean over directions. In the worst one, half of the heat is carried by modes that hold 0.16% of the heat capacity, and the carriers' velocities have a median component that way of 1.2 km/s, and their lifetimes a median of 0.28 ps. In the best, those are 0.24%, 1.4 km/s and 0.17 ps.", "By frequency, in steps of 20 cm⁻¹ from zero, the shares of the heat are 28, 47, 10, 5, 2, 1, 1 and 2%, with 4% above 160. By branch, counted from the lowest at each wavevector, the first 6 carry 25, 34, 20, 2, 2 and 2%, and the other 54 together 15%.", "These are the 8 modes with the largest shares of the heat on this mesh of 350 wavevectors, each with its number of equivalent wavevectors, its frequency, speed and lifetime, and their joint share: branch 2 at q = (1/5, 1/5, −1/7), ×4, 16 cm⁻¹, 2.2 km/s, 0.85 ps, 5.5%; branch 3 at q = (1/5, 0, 0), ×2, 27 cm⁻¹, 3.7 km/s, 0.37 ps, 4.3%; branch 2 at q = (0, 1/5, 1/7), ×4, 22 cm⁻¹, 2.6 km/s, 0.42 ps, 3.5%; branch 3 at q = (0, 1/5, 0), ×2, 21 cm⁻¹, 3.4 km/s, 0.44 ps, 3.3%; branch 1 at q = (1/5, 0, −1/7), ×2, 12 cm⁻¹, 1.9 km/s, 1.0 ps, 3.2%; branch 2 at q = (1/5, 1/5, 0), ×4, 22 cm⁻¹, 2.8 km/s, 0.26 ps, 2.8%; branch 1 at q = (0, 0, 1/7), ×2, 10 cm⁻¹, 1.4 km/s, 1.8 ps, 2.6%; branch 1 at q = (1/5, 1/5, −1/7), ×4, 12 cm⁻¹, 1.2 km/s, 1.1 ps, 2.4%. The modes nearest Γ also stand for the longer waves that the mesh misses, so their shares, and those of the lowest frequencies, depend on the mesh. The four-phonon rates are sampled at random, so the lifetime and share of a mode that is scattered mostly that way can be far off.", "It would be 14% higher without four-phonon scattering, the same with one isotope of each element, and the same by relaxation times, which treat every collision as resisting the flow. Tunnelling between modes gives 99% of it, or 1.9 W/(m K), which is left out of the shares of the heat above. In grains of 100 nm, whose walls scatter every phonon, it is 1.96 W/(m K), or 100% as much. That includes 1.9 W/(m K) of tunnelling, which was calculated again with the walls' scattering added to the modes' widths. Of the heat in those grains, tunnelling aside, half is carried below 27 cm⁻¹ and nine tenths below 80, and the lowest three branches carry 78%. With tunnelling, the conductivity within such a grain is 1.24 W/(m K) along a, 2.83 along b and 0.90 along c. Tunnelling isn't calculated again for the mean values without four-phonon scattering and with one isotope of each element, but is held at 1.9 W/(m K).", "By the fitted force constants, the lowest optical mode at Γ is 47 cm⁻¹, moving the atoms mostly along b, with 41% of its kinetic energy on O (20% on O1 and 11% on O3), 31% on Rb, 16% on K and 12% on N; and the lowest mode of the waves that double the cell, at q = (0, 0, 1/2), is 26 cm⁻¹, with 40% of its kinetic energy on O (18% on O1 and 13% on O3), 31% on Rb, 18% on K and 11% on N. Under 40 cm⁻¹ the fit can be off by tens of cm⁻¹, and can hide a weak instability. A mode can be low because its atoms are heavy, so these shares needn't show which atom is held most loosely.", "At 600 K its phonons are strongly damped. Heat then also shifts their frequencies, which is left out, and can change the value by a third or more. The widths and the four-phonon share may be too high, and the conductivity too low, since the crystal has stiff bonds, with phonons up to 1457 cm⁻¹, and where such bonds swing, as in a molecular ion, this method can overstate four-phonon scattering.", "A separate calculation of its harmonic spectrum, by frozen waves, found no imaginary mode at its own wavevectors."]}, "run_times": {"this_property": ["Drawing of randomly displaced supercells: 2 s on 4 vCPUs (AMD EPYC).", "r²SCAN single point, 60 runs: from 5 s (60 atoms, 6 k-points) to 26 s (100 atoms, 2×2×2 k-mesh) on 16 vCPUs, summing to 12 min.", "r²SCAN single point, 14 runs (60 atoms, 4 k-points): 26 to 55 s each on 4 vCPUs (Intel Xeon), summing to 8.6 min.", "r²SCAN DFPT permittivity and Born charges with their ground state (20 atoms, 36 k-points, further k-points of its own for the field's response): 42 s on 16 vCPUs (Intel Xeon).", "phono3py and FourPhonon, phonon Boltzmann transport with three-phonon scattering and randomly sampled four-phonon processes, after a fit of force constants to given forces (20 atoms, 350 three-phonon q-points): 5.2 min on 16 vCPUs (Intel Xeon).", "Together these used 5.4 vCPU-hours."]}}